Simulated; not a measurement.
{"material": "amorphous Si₉₄P₆ oxide", "family": "silicate glasses and oxynitrides", "design": {"base": "Si", "second": "P", "second_percent": 6, "third": null, "third_percent": 0, "fourth": null, "fourth_percent": 0, "nitrogen": 0}, "nominal_atomic_percent": {"O": 67.0, "P": 1.98, "Si": 31.02}, "method": "One cell of this glass, which learned potentials quenched from the melt and DFT then relaxed. One cell's values scatter about the glass's. Springs kept the hot anions from pairing. So fast a quench leaves more disorder than a real glass has, and the composition may really crystallise or unmix. VASP then calculated the cells in r²SCAN+rVV10 at one k-point, without spin. A cell counts as relaxed if no force is over 0.15 eV/Å. A learned potential proposes how the ions follow a strain or a field, and directions in which it slides are pinned. That can leave one cell's modulus a fifth too high. The moduli are Voigt's averages, an upper bound. Neighbours are counted within 1.32 times the cation's usual distance to its three nearest anions, and their means are over the cations. The mean bond length averages each kind of bond's median. The formation energy is from the elements' crystals and molecules, whose runs had their own cutoff and k-meshes, with no correction. The electrons' responses are plain r²SCAN's. The spectrum is of independent electrons on a finer mesh, with the empty bands raised by HSE06's shift. Tauc's line is fitted where α is 30,000 to 200,000 per cm, and no gap is given where it ends well below the cells' lowest transitions. The index is at 633 nm, from ε∞ in a finite field, with that spectrum's dispersion.", "check_against_measurements": {"summary": "Against measurements on dense films and bulk glasses of oxides and oxynitrides, this method's mean error, and its root-mean-square error in a change, were: density 1% low and 5% (45 cases); Young's modulus 18% low and 21% (29 cases); index 1% high and 3% (34 cases); dielectric constant κ 3% low and 37% (76 cases); Tauc gap 13% low and 23% (31 cases, and 1 with no value). Over amorphous materials of all sorts, they were 1% high and 2% for 50 bond lengths, and 1% high and 13% for 53 coordination numbers. No formation energy or thermal conductivity was compared.", "properties": {"density": {"bar": "met", "least_change_taken_as_resolved": "12%"}, "Young's modulus": {"bar": "missed, with an error in a change of 21% (23% among films), against a bar of 11% and 64% for predicting no change", "least_change_taken_as_resolved": "26%"}, "refractive index": {"bar": "missed, with an error in a change of 4.1% among films, against a bar of 3.5% and 19% for predicting no change", "least_change_taken_as_resolved": "7%"}, "dielectric constant κ": {"bar": "missed, with an error in a change of 37% (45% among films), against a bar of 15% and 90% for predicting no change", "least_change_taken_as_resolved": "45%"}, "Tauc gap": {"bar": "missed, with an error in a change of 23%, against a bar of 9% and 39% for predicting no change", "least_change_taken_as_resolved": "26%"}, "mean bond length": {"bar": "missed, with an error in a change of 2.7% among films, against a bar of 2% and 22% for predicting no change", "least_change_taken_as_resolved": "4%"}, "mean coordination number": {"bar": "missed, with an error in a change of 13% (15% among films), against a bar of 10% and 69% for predicting no change", "least_change_taken_as_resolved": "17%"}}}, "atoms_in_the_cell": {"O": 67, "P": 2, "Si": 31}, "density_g_per_cm3": 2.33, "youngs_modulus_gpa": 68.581, "mean_coordination": 3.97, "mean_bond_length_angstrom": 1.615, "formation_energy_ev_per_atom": -2.911, "static_dielectric_constant": 4.122, "refractive_index": 1.486, "tauc_gap_ev": 6.852, "bulk_modulus_gpa": 43.079, "shear_modulus_gpa": 27.773, "electronic_dielectric_constant": 2.185, "hse06_gap_between_levels_at_gamma_ev": 6.531, "failures": [], "structure_from_the_learned_potential": {"cubic_cell_side_angstrom": 11.299, "positions_angstrom": {"O": [[5.702, 2.137, 1.796], [0.727, 4.953, 4.805], [7.42, 10.482, 6.622], [6.694, 6.177, 10.173], [3.758, 7.736, 3.66], [8.369, 6.042, 1.042], [6.476, 1.865, 9.586], [4.017, 4.176, 10.427], [11.109, 0.442, 0.586], [5.256, 0.071, 5.297], [10.571, 10.252, 2.661], [8.628, 8.302, 2.25], [5.968, 4.888, 0.848], [1.856, 3.45, 0.392], [11.203, 9.468, 10.58], [4.191, 6.69, 10.949], [0.723, 9.279, 6.899], [2.148, 10.774, 11.017], [9.459, 1.331, 2.476], [3.405, 1.643, 10.436], [3.49, 5.131, 1.573], [8.195, 6.506, 8.138], [10.265, 3.683, 3.394], [6.593, 8.967, 0.556], [10.92, 8.372, 4.635], [3.366, 8.641, 1.116], [7.386, 0.31, 0.133], [10.286, 7.208, 6.866], [6.112, 8.06, 8.607], [1.832, 3.271, 9.101], [6.26, 7.709, 3.054], [5.737, 8.864, 5.31], [8.989, 1.77, 10.175], [4.812, 10.987, 0.316], [10.602, 3.957, 9.665], [0.236, 0.471, 9.391], [2.407, 3.224, 2.977], [5.787, 4.012, 3.664], [3.845, 10.225, 3.228], [7.838, 3.409, 2.325], [4.95, 10.02, 7.574], [3.032, 1.15, 4.285], [6.732, 10.374, 2.414], [1.204, 0.519, 7.018], [0.721, 1.237, 2.881], [3.726, 8.845, 9.676], [1.632, 7.514, 10.709], [1.521, 8.924, 2.903], [0.903, 5.164, 2.188], [3.889, 7.525, 7.365], [0.676, 10.702, 4.722], [0.676, 4.842, 7.426], [2.986, 1.004, 1.646], [10.461, 7.219, 9.502], [8.107, 4.125, 10.601], [10.09, 6.23, 3.106], [9.839, 0.086, 7.341], [10.986, 2.432, 7.69], [9.016, 9.026, 8.2], [5.191, 6.37, 5.279], [2.971, 10.254, 5.737], [10.016, 3.288, 0.824], [5.61, 5.624, 7.738], [7.926, 11.116, 9.136], [10.658, 7.373, 0.802], [3.131, 5.148, 6.421], [1.449, 7.015, 6.051]], "P": [[7.579, 1.036, 10.041], [6.305, 3.226, 2.561]], "Si": [[7.345, 5.319, 0.041], [5.873, 10.19, 6.238], [2.786, 3.125, 10.387], [8.553, 10.499, 7.777], [6.292, 10.594, 0.816], [3.119, 8.865, 2.697], [10.797, 0.476, 2.158], [11.171, 0.849, 7.874], [2.156, 4.253, 1.773], [9.457, 6.981, 1.808], [11.165, 5.039, 3.428], [0.035, 7.869, 10.72], [4.43, 6.125, 6.696], [3.818, 11.088, 4.611], [9.404, 2.927, 2.274], [6.646, 6.539, 8.615], [0.389, 3.655, 8.479], [3.383, 0.439, 0.203], [0.556, 10.928, 10.715], [0.169, 7.968, 6.113], [4.444, 5.233, 0.274], [1.435, 10.52, 6.13], [5.244, 7.668, 4.329], [7.083, 8.767, 2.138], [9.47, 3.287, 10.601], [9.479, 7.486, 8.227], [2.285, 1.627, 2.941], [4.617, 8.625, 8.331], [1.528, 5.413, 6.163], [3.193, 7.961, 10.944], [0.256, 9.527, 3.704]]}}, "structure_relaxed_by_dft": {"cubic_cell_side_angstrom": 11.262, "positions_angstrom": {"O": [[5.849, 2.024, 1.688], [0.744, 4.941, 4.812], [7.452, 10.362, 6.524], [6.704, 6.223, 10.175], [3.732, 7.673, 3.64], [8.326, 6.017, 1.096], [6.408, 1.964, 9.796], [4.008, 4.137, 10.381], [11.04, 0.489, 0.551], [5.293, 0.053, 5.216], [10.547, 10.222, 2.619], [8.615, 8.281, 2.276], [5.932, 4.87, 0.839], [1.845, 3.422, 0.386], [11.147, 9.434, 10.595], [4.18, 6.657, 10.823], [0.74, 9.295, 6.876], [2.127, 10.72, 11.044], [9.404, 1.321, 2.49], [3.373, 1.603, 10.368], [3.441, 5.166, 1.526], [8.161, 6.517, 8.109], [10.241, 3.65, 3.445], [6.565, 8.869, 0.55], [10.903, 8.358, 4.609], [3.392, 8.577, 1.088], [7.427, 0.165, 0.055], [10.22, 7.287, 6.861], [6.082, 8.061, 8.582], [1.822, 3.255, 9.053], [6.24, 7.627, 3.035], [5.709, 8.79, 5.277], [8.953, 1.77, 10.171], [4.811, 10.921, 0.287], [10.583, 3.942, 9.685], [0.278, 0.436, 9.329], [2.41, 3.235, 2.967], [5.556, 3.862, 3.566], [3.844, 10.169, 3.184], [7.791, 3.438, 2.482], [4.963, 10.017, 7.516], [3.041, 1.142, 4.261], [6.704, 10.31, 2.392], [1.229, 0.57, 6.946], [0.733, 1.242, 2.835], [3.685, 8.846, 9.607], [1.62, 7.475, 10.664], [1.517, 8.882, 2.842], [0.867, 5.139, 2.182], [3.887, 7.519, 7.306], [0.716, 10.675, 4.668], [0.634, 4.859, 7.432], [3.046, 1.038, 1.642], [10.415, 7.189, 9.494], [8.082, 4.142, 10.571], [10.044, 6.202, 3.151], [9.839, 0.064, 7.289], [10.922, 2.431, 7.683], [8.954, 9.056, 8.315], [5.176, 6.291, 5.262], [2.999, 10.213, 5.699], [9.936, 3.305, 0.882], [5.586, 5.608, 7.753], [7.773, 0.023, 8.923], [10.633, 7.318, 0.833], [3.111, 5.125, 6.444], [1.434, 7.008, 6.066]], "P": [[7.528, 1.075, 10.034], [6.264, 3.134, 2.535]], "Si": [[7.316, 5.321, 0.063], [5.886, 10.131, 6.169], [2.774, 3.092, 10.339], [8.521, 10.491, 7.733], [6.283, 10.506, 0.787], [3.118, 8.806, 2.661], [10.751, 0.491, 2.13], [11.158, 0.848, 7.824], [2.135, 4.252, 1.756], [9.43, 6.948, 1.845], [11.126, 5.015, 3.452], [0.027, 7.834, 10.711], [4.419, 6.091, 6.69], [3.837, 11.042, 4.561], [9.344, 2.921, 2.336], [6.621, 6.543, 8.61], [0.371, 3.651, 8.468], [3.386, 0.425, 0.203], [0.547, 10.892, 10.687], [0.171, 7.983, 6.102], [4.422, 5.221, 0.243], [1.467, 10.514, 6.084], [5.22, 7.586, 4.305], [7.059, 8.699, 2.135], [9.432, 3.287, 10.606], [9.428, 7.512, 8.24], [2.295, 1.638, 2.921], [4.596, 8.629, 8.275], [1.515, 5.407, 6.178], [3.183, 7.931, 10.87], [0.271, 9.5, 3.66]]}}, "run_times": ["melt and quench on the learned potential PET-MAD-S 1.6 (with VASP's single points, to correct its pressure), 6 runs (100 atoms): 3,804 to 7,170 s each on 4 vCPUs (AMD EPYC, Intel Xeon).", "r²SCAN+rVV10 relaxation in VASP, 6 runs (100 atoms): 264 to 496 s each on 16 vCPUs (AMD EPYC, Intel Xeon).", "r²SCAN response to a field in VASP, 4 runs (100 atoms): 648 to 1,640 s each on 16 vCPUs (AMD EPYC, Intel Xeon).", "r²SCAN response to a field in VASP (again, by damped steps, as the Born charges had missed their sum rule), 3 runs (100 atoms): 1,008 to 2,924 s each on 16 vCPUs (AMD EPYC, Intel Xeon).", "r²SCAN+rVV10 force constants in VASP, 4 runs (100 atoms): 435 to 717 s each on 16 vCPUs (AMD EPYC, Intel Xeon).", "r²SCAN+rVV10 elastic constants in VASP, 6 runs (100 atoms): 817 to 1,440 s each on 16 vCPUs (AMD EPYC).", "HSE06 levels in VASP, 4 runs (100 atoms): 117 to 160 s each on 16 vCPUs (AMD EPYC).", "r²SCAN optical spectrum in VASP, 4 runs (100 atoms): 417 to 1,061 s each on 16 vCPUs (AMD EPYC, Intel Xeon)."]}